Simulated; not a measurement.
{"formula": "La7C2Bi3", "space_group": "Cmmm", "property": "plasma frequency and Fermi velocity", "method": {"name": "r²SCAN+rVV10", "program": "The DFT code and BoltzTraP2 26.3.1", "known_error": "In our tests on 28 metals, its plasma frequencies missed the measured ones by 13% in the median and were mostly too high, most of all in the magnets Fe and FeSn, at 1.7 and 2.6 times the measured."}, "notes": ["BoltzTraP2 interpolated the bands from 741 irreducible k-points. The sums over the Fermi surface are at 300 K, without spin–orbit coupling. The plasma frequency is Drude's, unscreened. All electrons are taken to have one mean free path λ, which isn't calculated. Correlations that make electrons heavier are left out."], "values": {"plasma_frequency_eV": 2.9, "rms_fermi_velocity_1e5_m_per_s": 3.94, "resistivity_times_mean_free_path_1e-16_ohm_m2": 24.1, "lowest_plasma_frequency_eV": 1.24, "highest_plasma_frequency_eV": 3.46, "resistivity_times_mean_free_path_along_best_axis_1e-16_ohm_m2": 17.0, "resistivity_times_mean_free_path_along_worst_axis_1e-16_ohm_m2": 123}, "structure": {"cell": {"a": 5.211, "b": 26.329, "c": 5.059}, "sites": [["La", "2a", 0, 0, 0], ["La", "4i", 0, 0.1977, 0], ["La", "4i", 0, 0.403, 0], ["La", "4j", 0, 0.094, 0.5], ["C", "4i", 0, 0.1067, 0], ["Bi", "2c", 0.5, 0, 0.5], ["Bi", "4j", 0, 0.3123, 0.5]], "relaxed_in": "r²SCAN+rVV10", "starting_structure": "a calculated one from the Alexandria database"}, "ground_state": {"method": "r²SCAN+rVV10", "program": "dft", "energy_above_hull_meV_per_atom": 30, "magnetic_order": "none"}, "notes_on_the_results": {"notes": ["The plasma frequency is 3.46 eV along a, 3.43 along c and 1.24 along b, with a root mean square of 2.90. On their own k-mesh, these sums have 0.60 states per eV and atom at the Fermi level.", "The resistivity times λ is 17.0 × 10⁻¹⁶ Ω m² along a, 17.3 along c and 123 along b, with a harmonic mean of 24.1."]}, "run_times": {"this_property": ["r²SCAN+rVV10 single point with band energies, 7 runs (12 atoms, 128 k-points): from 14 s (bands at 50 k-points) to 59 s (bands at 741 k-points) on 16 vCPUs (AMD EPYC), summing to 4.8 min.", "BoltzTraP2, band interpolation and Boltzmann transport, 4 runs (12 atoms, 8 bands): from 2 s (50 irreducible k-points) to 5 s (741 irreducible k-points) on 4 vCPUs (AMD EPYC), summing to 13 s.", "Together these used 78 vCPU-minutes."]}}